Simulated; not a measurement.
{"formula": "MgCoSb", "space_group": "P4/nmm", "property": "altermagnetism and spin splitting", "method": {"name": "r²SCAN", "program": "dft", "known_error": "Its classing of a given order agreed with a second analysis for all 137 antiferromagnets in our tests, so it is as sure as the calculated order and structure."}, "notes": ["The values leave out spin–orbit coupling.", "The remaining notes are on the crystal's structure and ground state.", "r²SCAN puts the magnetic metals Cr, Fe and Co too low in energy beside many of their compounds, so one that has been made can seem unstable, most of all where that element is among its competing phases.", "r²SCAN can give a metal moments that are too large, or that the real one lacks, and can choose the wrong order."], "structure": {"origin_choice": 2, "cell": {"a": 4.219, "c": 6.126}, "sites": [["Mg", "2c", 0.25, 0.25, 0.2795], ["Co", "2a", 0.75, 0.25, 0], ["Sb", "2c", 0.25, 0.25, 0.7568]], "relaxed_in": "r²SCAN", "starting_structure": "a calculated one from the Alexandria database"}, "values": {"is_altermagnet": false, "largest_spin_moment_within_a_sphere_μB": 1.04}, "ground_state": {"method": "r²SCAN", "program": "dft", "energy_above_hull_meV_per_atom": 97, "magnetic_order": "antiferromagnetic"}, "notes_on_the_results": {"notes": ["In the calculated order, spins are parallel out to 5.97 Å, and opposed in all of the Co–Co pairs at 6.13 Å and in none at 6.67 Å. The real crystal's pattern can be another.", "It isn't an altermagnet, since a translation takes one spin's atoms to the other's, which makes the two spins' bands the same at every k-point. None of the orders that were searched is one."]}}